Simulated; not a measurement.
{"formula": "CsIn5Te8", "space_group": "C2/m", "property": "relaxed structure and formation energy", "method": {"name": "r²SCAN+rVV10", "program": "dft"}, "notes": ["The values with spin–orbit coupling rest on a further run, with no atom moved. All the others leave it out.", "The hull is built from a list of measured and predicted phases of these elements, in the same method. Most of those were relaxed by a learned potential and then loosely by DFT, which in a few left the potential's cell as it was.", "A label such as In1 counts that element's sites, in the structure's order.", "The formation energy is relative to bcc Cs, fcc In and trigonal Te.", "Our list of phases has no other structure of this formula, so none was compared.", "Without spin–orbit coupling, a narrow gap in r²SCAN+rVV10 of a compound of Sb, Te, Hg or Tl can be too wide as well as too narrow."], "caution": "Some of these results are doubtful; see the notes after them.", "structure": {"cell": {"a": 21.677, "b": 4.291, "c": 10.573, "beta": 97.52}, "sites": [["Cs", "2a", 0, 0, 0], ["In", "2d", 0, 0.5, 0.5], ["In", "4i", 0.1372, 0, 0.3987], ["In", "4i", 0.2284, 0, 0.8436], ["Te", "4i", 0.0837, 0, 0.6254], ["Te", "4i", 0.2585, 0, 0.3456], ["Te", "4i", 0.3376, 0, 0.0303], ["Te", "4i", 0.4309, 0, 0.7257]], "relaxed_in": "r²SCAN+rVV10", "before_relaxation": {"source": "a guess, made by putting other elements into another crystal's structure, and relaxing or resizing it with learned potentials", "space_group": "C2/m", "cell": {"a": 21.812, "b": 4.262, "c": 11.062, "beta": 96.62}, "sites": [["Cs", "2a", 0, 0, 0], ["In", "2d", 0, 0.5, 0.5], ["In", "4i", 0.1317, 0, 0.38], ["In", "4i", 0.232, 0, 0.8487], ["Te", "4i", 0.0866, 0, 0.6074], ["Te", "4i", 0.2537, 0, 0.3331], ["Te", "4i", 0.3367, 0, 0.0338], ["Te", "4i", 0.4385, 0, 0.7317]]}}, "values": {"formation_energy_eV_per_atom": -0.537, "energy_above_hull_meV_per_atom": 26, "cohesive_energy_eV_per_atom": 2.97, "band_gap_eV": 0.52, "gap_is_direct": false, "least_direct_gap_eV": 0.62, "density_g_per_cm3": 5.89, "volume_Å3_per_atom": 34.82, "magnetic_order": "none", "formation_energy_with_spin_orbit_eV_per_atom": -0.534, "band_gap_with_spin_orbit_eV": 0.51, "least_direct_gap_with_spin_orbit_eV": 0.56, "dimensions_of_bonding": 3, "is_polar": false, "nearest_neighbours_Å": {"In–Te": 2.76, "Cs–Te": 3.76}, "neighbours": {"Cs": "10 Te (4 at 3.76, 4 at 4.17 and 2 at 4.57 Å) and 2 Cs at 4.29 Å", "In1": "6 Te (2 at 2.98 and 4 at 3.00 Å) [InTe₆ octahedron]", "In2": "4 Te (1 at 2.76, 1 at 2.80 and 2 at 2.83 Å) [InTe₄, with angles of 99, 111 and 133°]", "In3": "6 Te (5 at 2.88 to 2.99 and 1 at 3.64 Å) [InTe₅ square pyramid]", "Te1": "4 In (1 at 2.80, 2 at 3.00 and 1 at 3.64 Å) and 1 Cs at 4.57 Å", "Te2": "3 In (1 at 2.76 and 2 at 2.97 Å)", "Te3": "3 In (1 at 2.88 and 2 at 2.99 Å) and 2 Cs at 4.17 Å", "Te4": "3 In (2 at 2.83 and 1 at 2.98 Å) and 2 Cs at 3.76 Å"}, "shortest_distances_of_other_pairs_Å": {"In–In": 3.93}, "lowest_mixture_of_other_formulas": [{"formula": "In2Te3", "space_group": "Cc", "share_of_atoms": 0.714, "formation_energy_eV_per_atom": -0.42, "structure_is_from": "our own calculations"}, {"formula": "CsInTe2", "space_group": "I4/mcm", "share_of_atoms": 0.286, "formation_energy_eV_per_atom": -0.921, "structure_is_by_analogy": true}], "energy_above_that_mixture_meV_per_atom": 26}, "notes_on_the_results": {"notes": ["DFT reaches this structure both by itself and after a learned potential has taken the relaxation's first steps. No distortion of lower symmetry was looked for, except any that an order of spins or orbitals brings, so the crystal may be unstable against one.", "With a gap as narrow as this crystal's, r²SCAN+rVV10 can put the wrong valley lowest, as it does in Ge.", "Through its 6 Te, In1 shares edges with 6 In, and corners with 4 In (In–Te–In 134°). Through its 4 Te, In2 shares edges with 2 In, and corners with 5 In (In–Te–In 97 to 108°). Through its 6 Te, In3 shares edges with 4 In, and corners with 5 In (In–Te–In 97 to 134°). That count leaves out Cs.", "The CsInTe₂ in the mixture lies 4 meV per atom below a measured form, which is in space group C2/c (COD 4336326).", "No moments survive from a start with parallel spins.", "The band gap is indirect, from a point near k = (1, 0.17, 0) to the zone-boundary point k = (1, 0, 0). At their nearest, the two edges' k-points lie 0.24 Å⁻¹ apart. The least direct gap lies at the zone-boundary point k = (1, 0, 0). Here k is in the reciprocal axes of the conventional cell."], "on_the_method": {"known_error": "On compounds with a large volume per atom in our tests, it missed measured formation enthalpies by 0.06 eV per atom and volumes by 1.7% on average. Its competing phases and elements may have used any of our builds. Put on one zero, their energies agreed within 0.13 meV per atom in nine of ten, but about one magnetic run in fifty ended in another state."}}, "run_times": {"relaxation_and_ground_state": ["The learned potential PET-MAD, first guess at the structure, which DFT may not use (14 atoms): 20 s on 4 vCPUs (AMD EPYC).", "r²SCAN+rVV10 single point, 2 runs (14 atoms): 10 s (24 k-points, spin-polarised) and 20 s (96 k-points) on 16 vCPUs (Intel Xeon).", "r²SCAN+rVV10 single point, 2 runs (14 atoms): 18 s (24 k-points) and 30 s (20 k-points, spin-polarised) on 4 vCPUs (Intel Xeon).", "r²SCAN+rVV10 relaxation, 2 runs (14 atoms): 7 s (20 k-points, 7 steps) and 28 s (40 k-points, 9 steps) on 16 vCPUs.", "r²SCAN+rVV10 single point with band energies, 2 runs (14 atoms, 60 k-points): 8 s (bands at 39 k-points) and 44 s (bands at 109 k-points) on 16 vCPUs.", "r²SCAN+rVV10+SOC single point with band energies (14 atoms, 24 k-points, bands at 11 k-points): 10 s on 16 vCPUs (AMD EPYC).", "Together these used 38 vCPU-minutes."]}}